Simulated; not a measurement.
{"formula": "CePmS3", "space_group": "Pnma", "property": "magnetic ground state among collinear orders", "method": {"name": "r²SCAN", "program": "our DFT code", "known_error": "On compounds of Ce, Yb and the actinides in our tests, it told rightly whether a magnet has a net moment or is an antiferromagnet in 29 of 41, and gave moments to 30 of 43 that have no magnetic order. Its competing phases and elements may have used any of our builds. Put on one zero, their energies agreed within 0.13 meV per atom in nine of ten, but about one magnetic run in fifty ended in another state."}, "notes": ["The moments are spins alone, and a site's is that within a sphere whose radius is about 0.4 of its atom's shortest bond.", "Pm is calculated as trivalent, with its 4f electrons held in the core, so their moment and levels are left out. Its PAW file is pslibrary's, regenerated with an added f projector that was set by agreement with VASP.", "r²SCAN leaves the 4f electron of trivalent Ce at the Fermi level, which can make an insulator a metal. A partly filled 4f shell has several states in r²SCAN, and a calculation can end in one that is up to 0.1 eV per atom above the lowest.", "Beside the open 4f shell of trivalent Ce, Eu or Yb, the gap in r²SCAN usually opens at the 4f levels, and was 4 to 8 times too narrow in our tests on five oxides.", "The moment on Ce is the spin alone, without the orbital moment, which opposes the spin and is usually larger."], "caution": "Some of these results are doubtful; see the notes after them.", "values": {"magnetic_order_without_the_4f_moments_of_Pm": "antiferromagnetic", "kind_of_order_is_decided_in_this_method": true, "net_moment_without_the_4f_moments_of_Pm_μB_per_formula_unit": 0.0, "site_moments_without_the_4f_moments_of_Pm_μB": {"Ce": [0.97, -0.97]}, "list_of_orders": [{"order": "parallel spins", "energy_meV_per_magnetic_atom": 0}, {"order": "spins opposed in half of the Ce–Ce pairs at 4.01 Å, none at 4.08 Å, half at 5.72 Å and all at 7.05 Å", "energy_meV_per_magnetic_atom": 1.1}, {"order": "spins opposed in none of the Ce–Ce pairs at 4.01 Å, all at 4.08 Å, all at 5.72 Å and half at 7.05 Å", "energy_meV_per_magnetic_atom": 1.3}, {"order": "the ground state's order (spins opposed in none of the Ce–Ce pairs at 4.01 Å, half at 4.08 Å, half at 5.72 Å and 1/4 at 7.05 Å)", "energy_meV_per_magnetic_atom": 1.5}]}, "structure": {"cell": {"a": 7.503, "b": 4.068, "c": 15.637}, "sites": [["Ce", "4c", 0.1427, 0.25, 0.2034], ["Pm", "4c", 0.2655, 0.25, 0.956], ["S", "4c", 0.0108, 0.25, 0.3929], ["S", "4c", 0.1486, 0.25, 0.7812], ["S", "4c", 0.374, 0.25, 0.5661]], "relaxed_in": "r²SCAN", "starting_structure": "a calculated one from the Alexandria database"}, "ground_state": {"method": "r²SCAN", "program": "our DFT code", "energy_above_hull_meV_per_atom": 0}, "notes_on_the_results": {"notes": ["By their coarse meshes of k-points, the list's energies can be several meV off.", "Learned potentials relaxed some other structures of this formula and put them higher, and DFT didn't calculate them, so one may still be lower.", "Spins are parallel out to 4.03 Å, and opposed in half of the Ce–Ce pairs at 4.07 Å and in half at 5.72 Å. The spins form (011) layers 3.9 Å apart, two up and two down. The pairs that S bridges at over 140° are Ce–S–Ce at 5.72 Å (157°), half opposed.", "This is the lowest state found from 13 collinear starts. The list's distances and energies, per Ce, are from rougher runs with fewer k-points, on the structure relaxed from parallel spins. With the two compared states relaxed and with the full k-points, this state lies 2.1 meV per Ce below parallel spins. The list leaves out further states, from +1.8 up.", "In its magnetic order, a distortion shifts atoms by up to 0.03 Å, which is averaged out in the structure that is given. Before that averaging, Ce has 8 S at 2.82 to 3.15 Å."]}}